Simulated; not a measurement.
{"formula": "NdPO4", "space_group": "P2_1/c", "property": "phonon spectrum", "method": {"name": "harmonic phonons by finite displacements in r²SCAN", "program": "Our DFT code for the forces and phonopy 4.13 for the interpolation, with our own scripts for the force constants and sums", "known_error": "In our tests of r²SCAN on insulators without moments, the highest optical frequency at Γ, without any longitudinal shift, was typically 1.3% from the measured one (91 crystals) and the entropy at 298 K 1.2% (62), with nine in ten within about 6 and 4%, but one soft polar mode was 30% too low."}, "notes": ["The force constants are from frozen waves at 8 distinct wavevectors, on a superlattice that is at least 12 Å across.", "The LO–TO splitting is from Born charges and ε∞ found by perturbation theory in our DFT code with r²SCAN.", "The optical frequencies at Γ are without the shift of the longitudinal modes.", "The sums over the modes are given whether or not the crystal survives to each temperature, and leave out anharmonicity and thermal expansion.", "The sums also lack the part of the 4f electrons that are held in the core.", "An instability between the calculated wavevectors could be missed, as could a weak one to a uniform strain.", "The Debye temperature is that of a Debye spectrum with the same mean frequency, and can lie far from the usual one, which rests on the sound waves.", "The dispersion's lines are in the reciprocal axes of the conventional cell, and run from Γ up to the wave that doubles the primitive cell. A point with * is interpolated, which is least sure for the lowest branches, and can make a real mode imaginary. At ζ = 0 the longitudinal modes have their shift for that direction.", "Wavevectors q are in the reciprocal axes of the conventional cell.", "Our tests of these vibrations against measurement had no crystal with a partly filled 4f shell in the core.", "The remaining notes are on the crystal's structure and ground state.", "Nd is calculated as trivalent, with its 4f electrons held in the core, so their moment and levels are left out. Its PAW file is pslibrary's, regenerated with an added f projector that was set by agreement with VASP.", "The gap in r²SCAN is usually too narrow, but the 4f levels that are left out, above all Pr's and Tb's, can really lie inside a wide gap, and make the real one narrower still."], "caution": "The crystal's structure or ground state is in some doubt; see the notes after the results.", "structure": {"cell": {"a": 6.413, "b": 6.984, "c": 8.152, "beta": 126.19}, "sites": [["Nd", "4e", 0.183, 0.1575, 0.2822], ["P", "4e", 0.3097, 0.6622, 0.1969], ["O", "4e", 0.1179, 0.6674, 0.6185], ["O", "4e", 0.1913, 0.5051, 0.2506], ["O", "4e", 0.3359, 0.6044, 0.0275], ["O", "4e", 0.4132, 0.2122, 0.1248]], "relaxed_in": "r²SCAN", "starting_structure": "a measured one from the Crystallography Open Database"}, "values": {"has_imaginary_modes": false, "highest_frequency_cm-1": 1175, "optical_frequencies_at_gamma_cm-1": [88, 90, 93, 106, 118, 126, 128, 133, 143, 153, 162, 163, 166, 179, 184, 185, 194, 196, 206, 211, 221, 229, 229, 237, 244, 253, 262, 264, 267, 286, 293, 294, 303, 388, 394, 402, 414, 471, 488, 499, 514, 528, 531, 551, 556, 559, 567, 570, 585, 612, 621, 623, 631, 954, 957, 964, 973, 992, 996, 998, 1026, 1027, 1032, 1037, 1064, 1075, 1082, 1084, 1098], "highest_longitudinal_frequency_at_gamma_cm-1": 1175, "frequencies_at_zone_boundary_cm-1": {"q = (0, 0, 1/2)": [59, 59, 77, 77, 102, 102, 110, 110, 125, 125, 137, 137, 163, 163, 174, 174, 190, 190, 198, 198, 206, 206, 221, 221, 232, 232, 237, 237, 252, 252, 272, 272, 287, 287, 302, 302, 384, 384, 416, 416, 480, 480, 506, 506, 530, 530, 550, 550, 574, 574, 582, 582, 617, 617, 627, 627, 958, 958, 965, 965, 991, 991, 1009, 1009, 1042, 1042, 1065, 1065, 1075, 1075, 1124, 1124], "q = (0, 1/2, 0)": [62, 62, 76, 76, 100, 100, 122, 122, 126, 126, 134, 134, 145, 145, 170, 170, 181, 181, 188, 188, 204, 204, 229, 229, 237, 237, 248, 248, 260, 260, 272, 272, 286, 286, 303, 303, 389, 389, 410, 410, 485, 485, 503, 503, 545, 545, 551, 551, 563, 563, 578, 578, 617, 617, 627, 627, 961, 961, 964, 964, 998, 998, 1032, 1032, 1050, 1050, 1052, 1052, 1077, 1077, 1103, 1103], "q = (0, 1/2, 1/2)": [68, 68, 97, 97, 98, 98, 116, 116, 129, 129, 139, 139, 157, 157, 165, 165, 193, 193, 202, 202, 220, 220, 221, 221, 231, 231, 245, 245, 247, 247, 270, 270, 278, 278, 299, 299, 397, 397, 403, 403, 488, 488, 499, 499, 540, 540, 544, 544, 575, 575, 578, 578, 620, 620, 625, 625, 958, 958, 964, 964, 999, 999, 1004, 1004, 1049, 1049, 1062, 1062, 1095, 1095, 1102, 1102], "q = (1/2, 0, 0)": [74, 82, 87, 100, 100, 113, 115, 129, 132, 133, 143, 160, 161, 163, 177, 181, 183, 190, 194, 210, 211, 224, 225, 226, 226, 231, 239, 248, 252, 260, 265, 273, 293, 295, 306, 313, 385, 390, 407, 416, 465, 468, 472, 493, 530, 530, 549, 554, 563, 565, 570, 575, 635, 638, 638, 651, 959, 960, 964, 965, 993, 998, 999, 1017, 1017, 1032, 1044, 1058, 1077, 1089, 1122, 1174], "q = (1/2, 0, 1/2)": [78, 78, 81, 81, 115, 115, 121, 121, 134, 134, 139, 139, 156, 156, 168, 168, 192, 192, 196, 196, 213, 213, 229, 229, 242, 242, 249, 249, 254, 254, 269, 269, 283, 283, 318, 318, 388, 388, 406, 406, 473, 473, 483, 483, 530, 530, 555, 555, 557, 557, 575, 575, 641, 641, 647, 647, 957, 957, 968, 968, 998, 998, 1010, 1010, 1029, 1029, 1051, 1051, 1076, 1076, 1145, 1145], "q = (1/2, 1/2, 1/2)": [84, 84, 103, 103, 110, 110, 118, 118, 140, 140, 144, 144, 163, 163, 163, 163, 193, 193, 200, 200, 214, 214, 225, 225, 238, 238, 247, 247, 259, 259, 260, 260, 303, 303, 306, 306, 384, 384, 406, 406, 476, 476, 476, 476, 543, 543, 546, 546, 558, 558, 574, 574, 641, 641, 644, 644, 959, 959, 964, 964, 1002, 1002, 1016, 1016, 1034, 1034, 1048, 1048, 1078, 1078, 1136, 1136], "q = (1/2, 1/2, 0)": [92, 92, 102, 102, 116, 116, 121, 121, 138, 138, 146, 146, 166, 166, 175, 175, 177, 177, 202, 202, 213, 213, 220, 220, 235, 235, 251, 251, 267, 267, 276, 276, 286, 286, 310, 310, 394, 394, 402, 402, 462, 462, 484, 484, 538, 538, 547, 547, 563, 563, 572, 572, 634, 634, 645, 645, 957, 957, 964, 964, 995, 995, 1009, 1009, 1030, 1030, 1060, 1060, 1084, 1084, 1139, 1139]}, "dispersion_cm-1": {"(ζ, 0, 0)": {"ζ = 0": [0, 0, 0, 88, 90, 93, 106, 122, 126, 128, 133, 143, 153, 163, 165, 166, 179, 185, 194, 196, 196, 211, 221, 229, 229, 234, 237, 244, 262, 264, 267, 286, 293, 294, 301, 320, 388, 394, 402, 414, 471, 488, 499, 514, 528, 531, 556, 559, 559, 567, 571, 585, 621, 623, 631, 640, 954, 961, 964, 973, 992, 996, 1004, 1026, 1029, 1032, 1037, 1064, 1075, 1082, 1098, 1173], "ζ = 1/4*": [47, 53, 83, 86, 101, 114, 115, 120, 129, 130, 141, 145, 161, 162, 171, 180, 181, 182, 198, 199, 207, 213, 222, 226, 231, 233, 239, 246, 247, 266, 271, 276, 283, 297, 307, 312, 388, 391, 406, 414, 467, 481, 486, 502, 527, 532, 551, 558, 559, 565, 570, 581, 629, 629, 641, 642, 958, 960, 965, 968, 995, 997, 998, 1019, 1023, 1037, 1038, 1067, 1078, 1078, 1111, 1173], "ζ = 1/2": [74, 82, 87, 100, 100, 113, 115, 129, 132, 133, 143, 160, 161, 163, 177, 181, 183, 190, 194, 210, 211, 224, 225, 226, 226, 231, 239, 248, 252, 260, 265, 273, 293, 295, 306, 313, 385, 390, 407, 416, 465, 468, 472, 493, 530, 530, 549, 554, 563, 565, 570, 575, 635, 638, 638, 651, 959, 960, 964, 965, 993, 998, 999, 1017, 1017, 1032, 1044, 1058, 1077, 1089, 1122, 1174]}, "(0, ζ, 0)": {"ζ = 0": [0, 0, 0, 88, 90, 95, 106, 118, 126, 129, 133, 143, 153, 162, 163, 170, 179, 184, 185, 194, 201, 206, 221, 229, 229, 237, 242, 253, 254, 264, 267, 286, 287, 293, 303, 309, 388, 394, 403, 414, 471, 490, 499, 514, 531, 551, 553, 556, 559, 567, 570, 585, 612, 621, 623, 631, 957, 961, 964, 973, 996, 998, 1026, 1027, 1032, 1037, 1064, 1075, 1077, 1082, 1084, 1117], "ζ = 1/4*": [32, 42, 74, 86, 92, 92, 107, 118, 125, 128, 136, 140, 151, 152, 168, 172, 175, 179, 195, 196, 198, 210, 220, 229, 231, 239, 241, 247, 254, 267, 273, 282, 283, 291, 303, 305, 386, 397, 401, 414, 475, 494, 495, 511, 535, 550, 554, 554, 557, 567, 571, 583, 613, 620, 624, 630, 958, 961, 964, 970, 997, 997, 1028, 1029, 1040, 1041, 1060, 1064, 1077, 1079, 1092, 1113], "ζ = 1/2": [62, 62, 76, 76, 100, 100, 122, 122, 126, 126, 134, 134, 145, 145, 170, 170, 181, 181, 188, 188, 204, 204, 229, 229, 237, 237, 248, 248, 260, 260, 272, 272, 286, 286, 303, 303, 389, 389, 410, 410, 485, 485, 503, 503, 545, 545, 551, 551, 563, 563, 578, 578, 617, 617, 627, 627, 961, 961, 964, 964, 998, 998, 1032, 1032, 1050, 1050, 1052, 1052, 1077, 1077, 1103, 1103]}, "(0, 0, ζ)": {"ζ = 0": [0, 0, 0, 88, 90, 93, 106, 118, 126, 128, 133, 143, 153, 163, 166, 173, 179, 185, 194, 196, 202, 211, 216, 229, 229, 237, 241, 244, 262, 264, 267, 271, 286, 293, 294, 324, 389, 394, 402, 414, 471, 488, 499, 514, 528, 531, 556, 559, 567, 568, 585, 587, 612, 621, 623, 631, 954, 958, 964, 973, 992, 996, 998, 1026, 1032, 1037, 1064, 1069, 1075, 1082, 1098, 1135], "ζ = 1/4*": [34, 41, 71, 75, 93, 102, 105, 117, 118, 128, 134, 146, 159, 164, 170, 174, 178, 181, 197, 203, 203, 206, 217, 228, 233, 235, 242, 248, 252, 254, 267, 272, 282, 293, 296, 317, 384, 391, 408, 417, 474, 486, 501, 511, 529, 532, 551, 556, 568, 575, 583, 585, 612, 622, 624, 629, 956, 958, 964, 970, 991, 993, 1002, 1020, 1032, 1045, 1063, 1072, 1073, 1074, 1109, 1133], "ζ = 1/2": [59, 59, 77, 77, 102, 102, 110, 110, 125, 125, 137, 137, 163, 163, 174, 174, 190, 190, 198, 198, 206, 206, 221, 221, 232, 232, 237, 237, 252, 252, 272, 272, 287, 287, 302, 302, 384, 384, 416, 416, 480, 480, 506, 506, 530, 530, 550, 550, 574, 574, 582, 582, 617, 617, 627, 627, 958, 958, 965, 965, 991, 991, 1009, 1009, 1042, 1042, 1065, 1065, 1075, 1075, 1124, 1124]}}, "density_of_states": {"bin_width_cm-1": 100, "percent_of_modes": [6, 21, 21, 5, 8, 12, 6, 0, 0, 8, 12, 3]}, "mean_frequency_cm-1": 469, "mean_frequency_by_element_cm-1": {"Nd": 138, "P": 648, "O": 507}, "debye_temperature_of_the_mean_frequency_K": 900, "widest_gap_cm-1": 302, "branch_groups": [{"branches": 36, "range_cm-1": [0, 330], "kinetic_energy_percent": {"O": 56, "Nd": 33, "P": 11}}, {"branches": 4, "range_cm-1": [382, 417], "kinetic_energy_percent": {"O": 98}}, {"branches": 4, "range_cm-1": [462, 514], "kinetic_energy_percent": {"O": 96}}, {"branches": 8, "range_cm-1": [527, 587], "kinetic_energy_percent": {"O": 78, "P": 22}}, {"branches": 4, "range_cm-1": [612, 652], "kinetic_energy_percent": {"O": 76, "P": 23}}, {"branches": 4, "range_cm-1": [954, 973], "kinetic_energy_percent": {"O": 94}}, {"branches": 12, "range_cm-1": [991, 1175], "kinetic_energy_percent": {"O": 60, "P": 40}}], "zero_point_energy_meV_per_atom": 87.3, "vibrational_free_energy_meV_per_atom": {"50 K": 87, "100 K": 86, "200 K": 77, "298 K": 63, "600 K": -15, "1000 K": -170}, "vibrational_entropy_J_per_K_mol_atoms": {"50 K": 1.1, "100 K": 4.5, "200 K": 11.5, "298 K": 17.5, "600 K": 31.1, "1000 K": 42.7}, "isochoric_heat_capacity_J_per_K_mol_atoms": {"50 K": 2.7, "100 K": 7.4, "200 K": 13.2, "298 K": 16.7, "600 K": 21.7, "1000 K": 23.6}, "isochoric_specific_heat_at_298_K_J_per_g_K": 0.419, "mean_on_site_force_constant_N_per_m": {"Nd": 204, "P": 1017, "O": 337}, "rms_displacement_along_one_axis_at_298_K_Å": {"Nd": 0.067, "P": 0.063, "O": 0.087}, "rms_displacement_along_one_axis_at_0_K_Å": {"Nd": 0.032, "P": 0.039, "O": 0.057}, "rms_displacement_by_axis_at_298_K_Å": {"Nd": {"a": 0.068, "b": 0.065, "c": 0.066}, "P": {"a": 0.061, "b": 0.063, "c": 0.063}, "O": {"a": 0.083, "b": 0.089, "c": 0.086}}}, "measured": ["The measured heat capacity is 17.47 J/(K·mol of atoms), at 298 K (quoted by Chong et al., RSC Advances, 2024).", "A measured heat capacity is at constant pressure, and so tends to lie above one at constant volume. It also includes any share of the spins and of the conduction electrons.", "Measured: heat capacity 104.8 J/(mol K), or 17.47 J/(K·mol of atoms) (298 K, calorimetry).", "Measured: heat capacity 104.39 J/(mol K) (298 K)."], "ground_state": {"method": "r²SCAN", "program": "our DFT code", "energy_above_hull_meV_per_atom": 0, "magnetic_order_without_4f_moments": "none"}, "notes_on_the_results": {"notes": ["The zone's boundary is listed only where a wave doubles the cell. The softest mode there has 69% of its kinetic energy on Nd and 23% on O, and moves the atoms mostly along a.", "The remaining notes are on the crystal's structure and ground state.", "Only estimates put some other structures of this formula higher, so one may still be lower. They rest partly on a stored DFT result in VASP's r²SCAN+D3, shifted by a fit to the scale of our DFT code's r²SCAN, and partly on a structure that a learned potential relaxed, and DFT didn't."]}, "run_times": {"this_property": ["Our DFT code, r²SCAN single point (24 atoms, 48 k-points): 25 s on 4 vCPUs (AMD EPYC).", "Our DFT code, r²SCAN single point, 162 runs: from 11 s (24 atoms, 48 k-points) to 46 s (48 atoms, 24 k-points) on 16 vCPUs (AMD EPYC), summing to 75 min.", "Our DFT code, r²SCAN DFPT permittivity and Born charges with their ground state (24 atoms, 36 k-points): 89 s on 16 vCPUs (AMD EPYC).", "phonopy, phonon spectrum and thermal properties from given force constants (24 atoms): 7 s on 4 vCPUs (AMD EPYC).", "phonopy, phonon density of states from given force constants (24 atoms): 4 s on 4 vCPUs (AMD EPYC).", "phonopy, phonon dispersion from given force constants (24 atoms): 2 s on 4 vCPUs (AMD EPYC).", "Together these used 21 vCPU-hours."]}}